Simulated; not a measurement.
{"formula": "In5S5Br", "space_group": "Pmn2_1", "property": "effective masses", "method": {"name": "r²SCAN without spin–orbit coupling or phonons, as the bare bands' conductivity masses, averaged over each edge's carriers at 300 K", "program": "The DFT code and BoltzTraP2 26.3.1", "known_error": "In our tests against HSE06 with spin–orbit coupling, r²SCAN's mean masses were 8% off for the electrons of 12 semiconductors and 13% off for the holes of nine, which were mostly too light."}, "notes": ["A carrier's mass is the harmonic mean over directions.", "The distance to the next band is the least at one k-point, among the states within 0.1 eV of the edge.", "Coordinates of k are in the reciprocal axes of the conventional cell.", "The remaining notes are on the crystal's structure and ground state.", "The gap in r²SCAN is typically 20 to 30% too narrow, by our tests."], "structure": {"cell": {"a": 3.954, "b": 9.14, "c": 15.134}, "sites": [["In", "2a", 0, 0.0232, 0], ["In", "2a", 0, 0.3165, 0.0474], ["In", "2a", 0, 0.3822, 0.646], ["In", "2a", 0, 0.6324, 0.8492], ["In", "2a", 0, 0.8969, 0.271], ["S", "2a", 0, 0.0638, 0.4078], ["S", "2a", 0, 0.27, 0.807], ["S", "2a", 0, 0.4434, 0.1973], ["S", "2a", 0, 0.5267, 0.4968], ["S", "2a", 0, 0.8037, 0.1067], ["Br", "2a", 0, 0.8998, 0.7054]], "relaxed_in": "r²SCAN", "starting_structure": "a measured one from the Crystallography Open Database"}, "values": {"electron_mass_mₑ": 0.55, "electron_masses_by_direction_mₑ": {"along a": 0.36, "along c": 0.6, "along b": 1.0}, "electron_density_of_states_mass_mₑ": 1.5, "effective_density_of_conduction_states_at_300_K_per_cm3": 4.5e+19, "conduction_bottom_at": "near k = (0, 0.21, 0.4)", "distance_to_the_next_conduction_band_eV": 0.0, "hole_mass_mₑ": 0.83, "hole_masses_by_direction_mₑ": {"along c": 0.6, "along a": 0.73, "along b": 1.8}, "hole_density_of_states_mass_mₑ": 1.3, "effective_density_of_valence_states_at_300_K_per_cm3": 3.5e+19, "valence_top_at": "near k = (0, 0.22, 0)", "distance_to_the_next_valence_band_eV": 0.32}, "ground_state": {"method": "r²SCAN", "program": "dft", "energy_above_hull_meV_per_atom": 6, "magnetic_order": "none"}, "run_times": {"this_property": ["r²SCAN single point with band energies, 6 runs (22 atoms, 20 k-points): from 18 s (bands at 28 k-points) to 1.7 min (bands at 320 k-points) on 16 vCPUs (AMD EPYC), summing to 7.2 min.", "r²SCAN single point with band energies (22 atoms, 20 k-points, bands at 2 k-points): 39 s on 4 vCPUs (AMD EPYC).", "BoltzTraP2, band interpolation and Boltzmann transport (22 atoms, 6 bands, 611 irreducible k-points): 8 s on 4 vCPUs (Intel Xeon).", "Together these used 2.0 vCPU-hours."]}}